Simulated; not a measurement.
{"formula": "Mg2Zr2NiPtZn2", "space_group": "P-4m2", "property": "optical response and colour of a metal", "method": {"name": "r²SCAN", "program": "dft", "known_error": "In our tests on 21 metals, its reflectance near 633 nm missed the measured one by 4 percentage points in the median, but by 19 to 28 in copper, TiN and AuAl₂, and in an earlier test by 38 in VN."}, "notes": ["The spectrum is that of independent particles, without local fields or spin–orbit coupling. The free electrons' damping isn't calculated, but taken as 0.1 eV. The transitions between bands are smeared by 0.1 eV, and their lifetimes, which would smooth peaks and dips, are left out.", "A reflectance is a flat surface's at normal incidence, and the colour is that of its mirror reflection in daylight. They and ε are means over polarisations. The film is free-standing and has that mean ε, and the sunlight is AM1.5G. The sphere is far smaller than the wavelength, and a value for a range is a mean over photon energy.", "The lowest plasmon is taken as the first energy at which ε₁ rises through zero with an ε₂ under 2, or under 5 if that zero is sharp. The strongest peak of energy loss can lie far higher. Over 8 eV ε₁ often grazes zero, so the plasmon can be many eV wide, and another zero could have counted. Its energy hasn't been tested against measurement."], "structure": {"cell": {"a": 4.542, "c": 6.446}, "sites": [["Mg", "2g", 0, 0.5, 0.247], ["Zr", "2g", 0, 0.5, 0.7581], ["Ni", "1a", 0, 0, 0], ["Pt", "1c", 0.5, 0.5, 0.5], ["Zn", "1b", 0.5, 0.5, 0], ["Zn", "1d", 0, 0, 0.5]], "relaxed_in": "r²SCAN", "starting_structure": "a calculated one from the Open Quantum Materials Database"}, "values": {"unscreened_plasma_energy_of_free_electrons_eV": 3.13, "polarisation_of_plasmon_and_onset": "none, as they are those of the mean ε", "lowest_plasmon_eV": 13.49, "interband_onset_eV": null, "reflectance_percent": {"450 nm": 47, "550 nm": 48, "633 nm": 48, "650 nm": 49}, "permittivity_at_633_nm": {"ε1": 1.8, "ε2": 16}, "interband_ε2": {"0.5 eV": 36, "0.75 eV": 41, "1 eV": 48, "1.25 eV": 35, "1.5 eV": 22, "2 eV": 15, "3 eV": 14, "5 eV": 9.1}, "colour_CIELAB": {"L*": 75, "a*": -1, "b*": 0, "C*": 2}, "sunlight_absorbed_by_an_opaque_piece_percent": 45, "daylight_through_a_10_nm_film_percent": 27, "width_of_hyperbolic_range_eV": 0.0, "absorption_of_a_small_sphere_in_water_um2_per_um3": {"400 to 700 nm": 15, "700 to 1350 nm": 5.5}, "mean_interband_ε2_from_800_to_2500_nm": 37}, "ground_state": {"method": "r²SCAN", "program": "dft", "energy_above_hull_meV_per_atom": 52, "magnetic_order": "none"}, "notes_on_the_results": {"notes": ["The mean ε₁ first rises through zero at 0.46 eV, but with an ε₂ of 46 that is too damped to count as a plasmon. The lowest zero that is sharp, or has little loss, is the plasmon at 13.49 eV.", "Up to 8 eV, the mean ε₂ of the transitions between bands has a local peak of 53 at 0.9 eV. It is already over 1 at 0.3 eV, the lowest energy that is looked at, so no onset is given. A clear window, in which it stays under 1 just above the plasmon, is looked for only where the plasmon lies under 5 eV.", "The absorption of a small sphere of it in water has no strong, clear peak between 0.5 and 5 eV, but rises to 57 μm² per μm³ by 5 eV. The sphere's plasmon needs ε₁ near −3.5 and a small ε₂.", "From 4.31 eV to 4.41 eV, ε₁ is negative for one polarisation and positive for another, and that is the widest of several such stretches. But to count as hyperbolic it has to be larger in size than ε₂ in both, and no such range is 0.05 eV wide. Within that stretch it comes nearest at 4.38 eV, where ε is −0.46 + 12i across c and 0.47 + 13i along c."]}, "run_times": {"this_property": ["r²SCAN single point with independent-particle optics (8 atoms, 490 k-points, 245-point k-mesh for the optics, 115 bands, k·p interpolation between the k-points): 77 s on 4 vCPUs (AMD EPYC)."]}}